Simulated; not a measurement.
{"series": "the Ti 2p line of Ti that is bonded to four Al, one C and one O at an interface, from that of the Ti3AlC electrode there, by the stack", "what_changes": "the stack, and the atom's own place and strain", "about": "These values are gathered from the members' own records, and the series may have further members that aren't given here. A pair of members is compared in the methods that have both. The methods disagree on it if two put it in opposite orders, each by more than any stated margin, and it's otherwise too close to tell if one is within that margin. Signs are counted likewise. A percentage is null where the mean size is within the margin. Agreement between methods doesn't show that they're right.", "quantities": [{"quantity": "its shift, in eV", "methods_and_checks": ["XPS binding energies by ΔSCF in VASP 6.6.1, with plane waves to 420 eV and PAW potentials, in the meta-GGA r²SCAN, the meta-GGA LAK and the GGA PBEsol, each self-consistent. A binding energy is the total energy with one core electron taken from one atom, less the ground state's, with the atoms held. The valence electrons relax about the hole. The hole is spherical and has no spin, and the other core electrons are frozen, so there are no multiplets, spin–orbit splittings, satellites or widths. The structures were relaxed beforehand in our DFT code's r²SCAN. The runs have the one k-point (¼, ¼, 0), 0.2 eV of Gaussian smearing and no spin. The electron goes to the Fermi level, so the cell stays neutral. The hole's periodic images are removed by this study's own model of a Gaussian charge between grounded plates, with the oxide's calculated optical permittivity. The metal's electrons screen the hole, partly on its own atom, whose gain is counted in the bands within about 1 eV of the Fermi level. Holes are made only in the metal and within about 5.5 Å of it, since in so small a cell a further one and its images can pull the oxide's conduction band down to the Fermi level. Each binding energy is calculated as a difference from the same line in a gas, and put on an absolute scale by the measured Ti 2p₃/₂ at 465.4 eV in TiCl₄ (as given in Kahk, Faraday Discuss., 236, 364, 2022). A shift uses no measured value. Against measurements, this study's HSE06 values (r²SCAN's at metals) were off on average by 0.32 eV (28.4%) in 55 shifts of atoms at interfaces or defects (with the right sign in 50 of the 51 of 0.3 eV or more), 0.33 eV (12.1%) in 16 shifts between layers (with the right sign in 16 of the 16 of 0.3 eV or more) and 0.42 eV (42% of a typical shift of 1 eV) in 38 lines counted from another element's or from a metal's Fermi level. Our marks are 25% with nine right signs in ten for each of the first two groups, and 0.5 eV for the third. By those, the first misses. Without GeO₂'s values, whose miss led us to change Ge's PAW file, the first group was 0.29 eV (26.6%) off, and the first misses. 49 more measured values have no calculated one. A measured peak's assignment to a bonding is itself often inferred, and some were measured on another shell, as Ga's and Ge's 3d. As a test of the frozen core, HSE06's shifts between gas molecules were set against all-electron ΔSCF in PySCF: Ti 2p was, in one shift, 0.29 eV (7%) too large. Each value is one atom's, in one small model, and atoms of one bonding differ by a few tenths of an eV in a glass. The core is frozen but for the hole."], "members": [{"member": "Ti15 in a stack of amorphous HfO₂ between Ti₃AlC(001) electrodes, in the electrode's outer plane at interface 2", "r²SCAN": -0.04, "LAK": -0.03, "PBEsol": -0.02}, {"member": "Ti88 in a stack of monoclinic HfO₂(001) between Ti₃AlC(001) electrodes, in the electrode's outer plane at interface 1", "r²SCAN": 0.37, "LAK": 0.39, "PBEsol": 0.33}, {"member": "Ti92 in a stack of amorphous HfO₂ between Ti₃AlC(001) electrodes, in the electrode's outer plane at interface 1", "r²SCAN": 0.32, "LAK": 0.33, "PBEsol": 0.29}], "agreement": {"margin": 0.1, "all methods": {"on_each_member's_sign": {"agree": 2, "disagree": 0, "too_close_to_tell": 1}, "on_each_pair's_order": {"agree": 2, "disagree": 0, "too_close_to_tell": 1}}, "LAK against r²SCAN": {"on_each_member's_sign": {"agree": 2, "disagree": 0, "too_close_to_tell": 1}, "on_each_pair's_order": {"agree": 2, "disagree": 0, "too_close_to_tell": 1}, "mean_difference": 0.0133, "mean_absolute_difference_as_percent_of_the_mean_size": 5.5, "mean_absolute_difference_in_changes_between_members_as_percent_of_their_mean_size": 2.4}, "PBEsol against r²SCAN": {"on_each_member's_sign": {"agree": 2, "disagree": 0, "too_close_to_tell": 1}, "on_each_pair's_order": {"agree": 2, "disagree": 0, "too_close_to_tell": 1}, "mean_difference": -0.0167, "mean_absolute_difference_as_percent_of_the_mean_size": 12.3, "mean_absolute_difference_in_changes_between_members_as_percent_of_their_mean_size": 14.6}}}]}